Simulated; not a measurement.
{"formula": "Ba2YTaO6", "space_group": "Fm-3m", "property": "point defect", "of": {"defect": "Mg on Y's site"}, "method": {"name": "HSE06 supercell at one k-point, with the atoms held where r²SCAN left them after a search in PBEsol, and corrected for its size", "program": "VASP 6.6.1, with our DFT code for the band gap and the permittivities, and pydefect 0.10.1 for the correction"}, "notes": ["Only the nearest neighbours are listed, so longer bonds may be left out.", "In such a compound of Ta, HSE06's gap may be too wide as well as too narrow, and the levels' depths err with it.", "The remaining notes are on the crystal's structure and ground state.", "In a wide-gap oxide of Ti, V, Nb, Ta, Mo or W, the gap in r²SCAN is typically 0 to 15% below the measured edge of absorption, by our tests."], "caution": "Some of these results are doubtful; see the notes after them.", "structure": {"cell": {"a": 8.458}, "sites": [["Ba", "8c", 0.25, 0.25, 0.25], ["Y", "4a", 0, 0, 0], ["Ta", "4b", 0.5, 0.5, 0.5], ["O", "24e", 0.2643, 0, 0]], "relaxed_in": "r²SCAN", "starting_structure": "a calculated one from the Materials Project"}, "values": {"host_band_gap_eV": 4.96, "stable_charges": null, "transition_levels": [{"charges": "+2/-1", "above_valence_band_eV": null, "below_conduction_band_eV": null}]}, "ground_state": {"method": "r²SCAN", "program": "our DFT code", "energy_above_hull_meV_per_atom": 0, "magnetic_order": "none"}, "notes_on_the_results": {"notes": ["The perfect crystal gains by a distortion that a defect or a carrier set off in another calculation, so it is probably unstable at 0 K, and these numbers are for the undistorted form.", "Charges from +3 to −1 were calculated, in a supercell of 60 atoms whose images lie 10.4 Å apart. There, at one mean-value k-point, away from Γ, VASP relaxed 15 defect structures with PBEsol, and then, with r²SCAN, the best at each charge that the defect held. A relaxation stops, often at its first step in the second functional, once it is predicted to gain under 4 meV more in the first or 8 meV in the second, and that gain is counted. One that runs out of steps may have up to 50 meV left. The size correction (after Kumagai and Oba) uses a static permittivity of 44.", "VASP then ran HSE06 on five of the defect's structures and on the perfect cell, with the atoms held. Those are the states that were stable in r²SCAN or might become so, and the hybrid hasn't tested any other charge. The valence-band top is the perfect cell's highest level, moved by r²SCAN's step from its k-point to the true top, and the gap of 5.0 eV is HSE06's by our DFT code. These values leave out spin–orbit coupling, which narrows the ground state's gap by 0.07 eV.", "The study in r²SCAN has these doubts. The closed shell at a charge of +1 came out unstable beside a stable open one, from whose structure it wasn't started. So a lower form or spin of it may have been missed, and its energy and levels aren't settled. The hybrid ran only on its structures, so a level beside a charge of +1 isn't settled here either.", "As the Fermi level rises through the gap, the defect's charge seems to go from +2 to −1. (+2/−1) isn't settled, and came out 0.91 eV above the valence-band top and 4.05 eV below the conduction-band bottom. It takes more than one electron at once (negative U), and there the charge +1 lies 0.04 eV higher and 0 lies 0.35 eV higher.", "Counting from the valence-band top, the study from r²SCAN's energies, in the same gap, has (+2/−1) at 0.85 eV. Not all of that study's levels are settled.", "At a charge of −1, it has 6 O at 2.18 to 2.21 Å, where Y had 6 O at 2.24 Å. At a charge of +2, with one unpaired electron and 87% of the atoms' spin on two O, it has 6 O at 1.95 to 2.32 Å, where Y had 6 O at 2.24 Å, and lies 0.4 Å off the site, and one O atom has moved 1.7 Å off its site, and two O have formed a bond of 1.38 Å.", "At a charge of +2, HSE06 leaves a force of 2.0 eV/Å, net of any in the perfect cell, on an atom, so that state might gain up to some tenths of an eV by relaxing.", "Another form of this crystal is 1 meV per atom lower, so this one may be unstable to a distortion that this supercell can't hold."], "on_the_method": {"known_error": "Only two deep acceptors' levels were checked, which were 0.06 and 0.13 eV deeper than measured."}}, "run_times": {"this_property": ["Our DFT code, HSE06 single point (10 atoms, 4×4×4 k-mesh): 15 s on 16 vCPUs (AMD EPYC).", "Our DFT code, r²SCAN single point with band energies (10 atoms, 5×5×5 k-mesh, bands at 4 k-points): 6 s on 4 vCPUs (AMD EPYC).", "Our DFT code, r²SCAN DFPT Γ-point phonons, permittivity and Born charges with their ground state (10 atoms, 4×4×4 k-mesh, further k-points of its own for the field's response): 40 s on 4 vCPUs (Intel Xeon).", "pydefect, finite-size charge corrections, 23 runs: 2 to 3 s each on 4 vCPUs, summing to 49 s.", "Its runs, timed or not, include those on the perfect crystal, and the semilocal search for the defect's structures."]}}